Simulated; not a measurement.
{"formula": "Pd6Cu2Ge", "space_group": "C2/m", "property": "Bader charges", "method": {"name": "r²SCAN, with Bader's analysis of the density", "program": "our DFT code", "known_error": "In our tests on over 100 crystals, our DFT code's and VASP's mean charges of an element differed by 0.01 e in the median, and by about 0.3 e at most, in perchlorates, where our DFT code's match a calculation with all the electrons."}, "notes": ["Sites are numbered by element in the order of the structure's list, and are given only where an element's atoms differ by 0.05 e or more.", "A Bader charge is not an oxidation state: in a salt it's usually smaller, and in an alloy it also counts how the atoms share the space.", "Our own script averages the atoms' charges, and gives any maximum of the density on a bond between two like atoms of a non-metal or metalloid to those atoms.", "Electrons between the atoms, as in an electride, count as an atom's unless the density has a maximum there."], "values": {"mean_charges_e": {"Pd": -0.18, "Cu": 0.28, "Ge": 0.54}, "charges_of_unlike_sites_e": {"Pd1": -0.19, "Pd2": -0.12, "Pd3": -0.24}, "mean_basin_volumes_Å3": {"Pd": 15.4, "Cu": 11.1, "Ge": 12.8}}, "structure": {"cell": {"a": 8.252, "b": 3.986, "c": 7.913, "beta": 101.67}, "sites": [["Pd", "4i", 0.0098, 0, 0.3166], ["Pd", "4i", 0.3376, 0, 0.4446], ["Pd", "4i", 0.3481, 0, 0.0959], ["Cu", "4i", 0.3133, 0, 0.7623], ["Ge", "2a", 0, 0, 0]], "relaxed_in": "r²SCAN", "starting_structure": "a calculated one from the Alexandria database"}, "ground_state": {"method": "r²SCAN", "program": "our DFT code", "energy_above_hull_meV_per_atom": 38, "magnetic_order": "none"}, "run_times": {"this_property": ["Our DFT code, r²SCAN single point with Bader charges (9 atoms, 768 k-points): 24 s on 16 vCPUs (AMD EPYC)."]}}